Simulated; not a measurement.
{"formula": "ZnBeTe2", "space_group": "Pmn2_1", "property": "point defect", "of": {"defect": "Li on Be's site"}, "method": {"name": "HSE06 supercell at one k-point, with the atoms held where r²SCAN+rVV10 left them after a search in PBEsol, and corrected for its size", "program": "VASP 6.6.1, with our DFT code for the band gap and the permittivities, and pydefect 0.10.1 for the correction"}, "notes": ["Charges from +1 to −1 were calculated, in a supercell of 48 atoms whose images lie 10.2 Å apart. There, at one mean-value k-point, away from Γ, VASP relaxed eight defect structures with PBEsol, and then, with r²SCAN+rVV10, the best at each charge that the defect held. A relaxation stops, often at its first step in the second functional, once it is predicted to gain under 4 meV more in the first or 8 meV in the second, and that gain is counted. One that runs out of steps may have up to 50 meV left. The size correction (after Kumagai and Oba) uses a static permittivity of 9.2 to 9.4 by axis.", "Only the nearest neighbours are listed, so longer bonds may be left out.", "The remaining notes are on the crystal's structure and ground state.", "The gap in r²SCAN+rVV10 is typically 20 to 30% too narrow, by our tests.", "With spin–orbit coupling a gap in r²SCAN+rVV10 is usually too narrow, so it needn't be nearer the real one than the gap without."], "caution": "Some of these results are doubtful; see the notes after them.", "values": {"host_band_gap_eV": 2.63, "stable_charges": [0, -1], "transition_levels": [{"charges": "0/-1", "above_valence_band_eV": 0.06, "below_conduction_band_eV": 2.56, "kind": "shallow acceptor"}]}, "structure": {"cell": {"a": 4.134, "b": 8.298, "c": 5.859}, "sites": [["Zn", "2a", 0, 0.1342, 0], ["Be", "2a", 0, 0.6169, 0.0014], ["Te", "2a", 0, 0.3887, 0.2672], ["Te", "2a", 0, 0.8625, 0.229]], "relaxed_in": "r²SCAN+rVV10", "starting_structure": "a calculated one from the Alexandria database"}, "ground_state": {"method": "r²SCAN+rVV10", "program": "our DFT code", "energy_above_hull_meV_per_atom": 13, "magnetic_order": "none"}, "notes_on_the_results": {"notes": ["VASP then ran HSE06 on two of the defect's structures and on the perfect cell, with the atoms held. Those are the states that were stable in r²SCAN or might become so, and the hybrid hasn't tested any other charge. The valence-band top is the perfect cell's highest level, moved by r²SCAN's step from its k-point to the true top, and the gap of 2.6 eV is HSE06's by our DFT code. These values leave out spin–orbit coupling, which narrows the ground state's gap by 0.25 eV.", "As the Fermi level rises through the gap, the defect's charge goes from 0 to −1. (0/−1) is shallow: no deeper state of its hole was found, and a hydrogen-like model with a calculated band mass of 0.4 free-electron masses binds it by roughly 0.063 eV. No positive state was found to be stable in the gap.", "Counting from the valence-band top, the study from r²SCAN+rVV10's energies, in the same gap, has (0/−1) shallow, about 0.063 eV from the valence-band top by a hydrogen-like model.", "At a charge of −1, it has 4 Te at 2.61 Å, where Be had 4 Te at 2.44 to 2.48 Å.", "In HSE06 some of the charge is in a band at a charge of 0, so that state is left out.", "These further numbers aren't settled. A state at a charge of 0 isn't counted, since some of the charge is in a band. If it is counted, then by HSE06's own states, at 0 and −1, (0/−1) lies 0.10 eV inside the valence band. The energy of so spread a hole depends on the cell. At its one k-point, the perfect crystal's highest filled level lies 0.44 eV below the valence-band top, and the hole gains up to 0.11 eV by exchange with itself.", "A shallow level's depth isn't the hybrid's own, since the model takes its mass and permittivity from the study in r²SCAN. HSE06 often makes so wide a gap too narrow, by a few tenths of an eV or, in the widest, by over 2 eV, so levels may lie further from one edge or both than is given, and one just inside the true gap may be missed."], "on_the_method": {"known_error": "Only two deep acceptors' levels were checked, which were 0.06 and 0.13 eV deeper than measured."}}, "run_times": {"this_property": ["Our DFT code, r²SCAN single point, 2 runs (8 atoms): 7 s (48 k-points) and 15 s (210 k-points) on 4 vCPUs (AMD EPYC).", "Our DFT code, r²SCAN single point with band energies, 2 runs (8 atoms, 48 k-points): 13 s (bands at 18 k-points) and 26 s (bands at 87 k-points) on 4 vCPUs (AMD EPYC).", "Our DFT code, HSE06 single point with band energies (8 atoms, 64 k-points, bands at 1 k-point): 46 s on 16 vCPUs (Intel Xeon).", "Our DFT code, r²SCAN single point with band energies (8 atoms, 108 k-points, bands at 4 k-points): 11 s on 4 vCPUs (Intel Xeon).", "Our DFT code, r²SCAN DFPT Γ-point phonons, permittivity and Born charges with their ground state (8 atoms, 80 k-points, 350-point k-mesh for the density and further k-points of its own for the field's response): 74 s on 16 vCPUs (Intel Xeon).", "pydefect, finite-size charge corrections, 8 runs: 2 to 3 s each on 4 vCPUs (AMD EPYC), summing to 18 s.", "Its runs, timed or not, include those on the perfect crystal, and the semilocal search for the defect's structures."]}}